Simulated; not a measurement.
{"formula": "Li6Hf2O7", "space_group": "C2/c", "property": "effective masses", "method": {"name": "r²SCAN without spin–orbit coupling or phonons, as the bare bands' conductivity masses, averaged over each edge's carriers at 300 K", "program": "The DFT code and BoltzTraP2 26.3.1", "known_error": "In our tests against HSE06 with spin–orbit coupling, r²SCAN's mean masses were 8% off for the electrons of 12 semiconductors and 13% off for the holes of nine, which were mostly too light."}, "notes": ["A carrier's mass is the harmonic mean over directions.", "The distance to the next band is the least at one k-point, among the states within 0.1 eV of the edge.", "The remaining notes are on the crystal's structure and ground state.", "The gap in r²SCAN is typically 20 to 30% too narrow, by our tests."], "values": {"electron_mass_mₑ": 0.93, "electron_masses_by_direction_mₑ": {"at 3° from a": 0.62, "along b": 0.77, "at 3° from the normal to the ab plane": 3.3}, "electron_density_of_states_mass_mₑ": 1.1, "effective_density_of_conduction_states_at_300_K_per_cm3": 2.7e+19, "conduction_bottom_at": "Γ", "distance_to_the_next_conduction_band_eV": 0.0, "hole_mass_mₑ": 2.0, "hole_masses_by_direction_mₑ": {"along b": 1.2, "at 6° from [10−1]": 2.2, "at 7° from [101]": 5.9}, "hole_density_of_states_mass_mₑ": 2.3, "effective_density_of_valence_states_at_300_K_per_cm3": 8.9e+19, "valence_top_at": "Γ", "distance_to_the_next_valence_band_eV": 0.01}, "structure": {"cell": {"a": 10.366, "b": 5.948, "c": 10.122, "beta": 100.31}, "sites": [["Li", "8f", 0.0613, 0.1439, 0.0849], ["Li", "8f", 0.0663, 0.4006, 0.6022], ["Li", "8f", 0.2064, 0.1298, 0.8949], ["Hf", "8f", 0.1835, 0.3782, 0.3647], ["O", "4e", 0, 0.3481, 0.25], ["O", "8f", 0.1217, 0.3776, 0.9782], ["O", "8f", 0.133, 0.1323, 0.5021], ["O", "8f", 0.2486, 0.387, 0.7446]], "relaxed_in": "r²SCAN", "starting_structure": "a calculated one from the Materials Project"}, "ground_state": {"method": "r²SCAN", "program": "dft", "energy_above_hull_meV_per_atom": 0, "magnetic_order": "none"}, "run_times": {"this_property": ["r²SCAN single point with band energies, 5 runs (30 atoms, 36 k-points): from 15 s (bands at 60 k-points) to 56 s (bands at 320 k-points) on 16 vCPUs, summing to 2.6 min.", "BoltzTraP2, band interpolation and Boltzmann transport (30 atoms, 11 bands, 546 irreducible k-points): 6 s on 4 vCPUs (Intel Xeon).", "Together these used 42 vCPU-minutes."]}}